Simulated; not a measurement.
{"material": "TaRh₃ on AlN(0001)", "family": "contacts to nitride semiconductors", "design": {"semiconductor": "AlN", "face": "(0001)", "contact": "TaRh3"}, "name": "TaRh₃ on AlN(0001)", "semiconductor": "AlN", "semiconductor_face": "(0001)", "contact": "TaRh3", "contact_structure": "relaxed from COD 1537859", "contact_space_group": "Pm-3m", "spin": "none, so any magnetic order is left out", "terminating_element": null, "segregated_element": null, "method": "Periodic cells of alternating semiconductor and contact, each with two interfaces and its own orientation of the contact, which takes the strain. The learned potential PET-MAD chose each cell's endings and arrangement. Our DFT code then relaxed all but the semiconductor's middle in r²SCAN (PAW, 480 eV). A barrier joins r²SCAN's Fermi level to the bulk's HSE06 band edges through the electrostatic potential in that middle, with spin–orbit coupling in the valence edge. It is the named face's, and the interface energy is the mean of that face's and the opposite one's. The interface energy is against the bulk semiconductor and the strained contact, whose strain energy is the learned potential's, at the chemical potentials given, which are in the middle of any range that is left free, and against the pure element for any added atoms. That with no reservoir has each cell at the potentials that favour it least, of those that the two crystals allow. A relaxation has settled once its forces are under 0.12 eV/Å and the next step promises under 0.03 eV, or once they are under 0.35 eV/Å and two steps have gained under 0.03 eV.", "check_against_measurements": {"summary": "This method failed its comparison with measurements on such contacts. Against published electron barriers of 13 contacts on GaN and AlN, it was 1.16 eV off (root mean square), though studies of n-type and p-type layers differ by more than that among themselves. Within one study, the difference between two contacts was 1.00 eV off, which is worse than the 0.42 eV of predicting none. AlGaN₂, BN, most compounds and interface energies are unchecked. That comparison came before the search was made to favour stoichiometric faces, and a rerun of most of its cases was still worse than predicting none. The calculated gaps of GaN and AlN are 3.15 and 5.61 eV, against a measured 3.43 (Liu et al., MRS Proceedings) and 6.02 (Physical Review B 82, 075208, 2010). So these values are this method's, and aren't known to be a real contact's.", "properties": {}}, "notes": ["with one cell, the barrier is that of the arrangement found, and another search could give a different one", "on this polar face the barrier is rough, as the potential's slope in the semiconductor's middle is followed in a straight line to the face", "every interface is clean and at 0 K; the search lets the outer 3 to 4 Å of each crystal mix, which for a reactive metal can take up most or all of the contact, as that may be only 11 Å thick", "the search is short and can miss the lowest arrangement, and the barriers have no image lowering or band bending", "the k-mesh is shifted to leave out the zone's centre, so states at a band's very edge aren't sampled; a negative barrier means that the Fermi level lies in the band, and its size is rough", "VASP supplied the band edges' small steps from the k-mesh to the true extrema, and the spin–orbit shift", "in choosing the cells, any more or less N than a stoichiometric face has was priced at whichever end of the semiconductor's range of chemical potentials favours it least", "the search could add or remove outer atoms, so the element that meets the contact needn't be the one that usually ends this face"], "electron_barrier_eV": 3.25, "hole_barrier_eV": 2.35, "hse06_band_gap_eV": 5.61, "interface_energy_J_per_m2": 2.39, "interface_energy_with_no_reservoir_J_per_m2": 2.39, "values_are": "means over the cells", "cells_without_a_result": 0, "barrier_standard_error_eV": 0.27, "barrier_standard_error_is": "from the 0.27 eV by which such a contact's cells usually scatter", "chemical_potentials_against_the_elements_eV": {"Al": -1.63, "N": -1.63, "Ta": -1.3, "Rh": -0.43}, "cells": [{"contact_face": "(111)", "contact_strains_percent": [-1.6, -1.6], "area_angstrom2": 25.1, "formula": "Al27N27Rh18Ta6", "electron_barrier_eV": 3.25, "hole_barrier_eV": 2.35, "interface_energy_J_per_m2": 2.39, "rough_electron_barrier_at_the_opposite_face_eV": 2.4, "k_mesh": [6, 6, 1], "largest_force_eV_per_angstrom": 0.041, "relaxation_settled": true, "thickest_mixed_layer_angstrom": 0.0, "contact_atoms": 24, "contact_atoms_over_3.6_angstrom_from_the_semiconductors": 16, "structure_from_the_learned_potential": {"lattice_angstrom": [[0.0, 5.38, 0.0], [-4.659, -2.69, 0.0], [-0.013, 1.798, 36.197]], "species": ["Ta", "Rh", "Rh", "Rh", "Rh", "Rh", "Rh", "Ta", "N", "N", "N", "Al", "Al", "Al", "N", "N", "N", "Al", "Al", "Al", "N", "N", "N", "Al", "Al", "Al", "N", "N", "N", "Al", "Al", "Al", "N", "N", "N", "Al", "Al", "Al", "N", "N", "N", "Al", "Al", "Al", "N", "N", "N", "Al", "Al", "Al", "N", "N", "N", "Al", "Al", "Al", "N", "N", "N", "Al", "Al", "Al", "Rh", "Rh", "Rh", "Ta", "Rh", "Rh", "Rh", "Ta", "Rh", "Rh", "Rh", "Ta", "Rh", "Rh", "Rh", "Ta"], "cartesian_positions_angstrom": [[-4.66, 0.897, -14.468], [-2.285, -0.463, -14.485], [-0.013, 0.939, -14.485], [-2.361, 2.204, -14.483], [-1.562, 3.514, -12.328], [-3.818, -0.424, -12.328], [-3.938, 2.284, -12.328], [-1.552, 0.897, -11.927], [-0.077, 0.034, -10.269], [-3.035, 0.044, -10.268], [-1.548, 2.601, -10.266], [-3.166, 1.826, -9.661], [-1.555, 4.41, -9.662], [-4.598, -0.867, -9.661], [-1.554, 4.469, -7.785], [-3.117, 1.799, -7.785], [-4.647, -0.892, -7.785], [-3.101, 0.002, -7.164], [-0.006, 0.002, -7.164], [-1.553, 2.683, -7.164], [-3.104, 0.0, -5.282], [-0.002, -0.0, -5.282], [-1.553, 2.686, -5.282], [0.001, 1.793, -4.67], [-1.553, 4.481, -4.67], [-3.107, 1.793, -4.67], [0.0, 1.793, -2.781], [-1.553, 4.483, -2.781], [-3.106, 1.793, -2.781], [-3.106, 0.0, -2.193], [0.0, 0.0, -2.193], [-1.553, 2.69, -2.193], [-3.106, 0.0, -0.294], [0.0, 0.0, -0.294], [-1.553, 2.69, -0.294], [0.0, 1.793, 0.294], [-1.553, 4.483, 0.294], [-3.106, 1.793, 0.294], [0.0, 1.793, 2.193], [-1.553, 4.483, 2.193], [-3.106, 1.793, 2.193], [-3.106, 0.0, 2.781], [0.0, 0.0, 2.781], [-1.553, 2.69, 2.781], [-3.106, -0.0, 4.679], [0.0, 0.0, 4.692], [-1.553, 2.69, 4.686], [0.003, 1.798, 5.268], [-1.559, 4.484, 5.268], [-3.103, 1.788, 5.268], [-3.1, 1.783, 7.177], [-1.566, -0.894, 7.177], [-4.651, -0.885, 7.177], [-0.0, 0.002, 7.721], [-1.552, 2.691, 7.748], [-3.106, 0.002, 7.779], [-0.0, 5.38, 9.601], [-1.553, 2.69, 9.659], [-3.107, 0.0, 9.756], [-3.128, 1.835, 10.285], [-1.507, 4.483, 10.286], [-0.026, 1.753, 10.286], [-0.788, 4.034, 12.698], [-0.785, 1.351, 12.699], [-3.112, 2.689, 12.7], [-3.116, 0.002, 12.789], [-0.008, 2.684, 14.962], [-2.349, 1.348, 14.961], [-2.335, 4.044, 14.961], [-0.012, 5.384, 14.854], [-3.891, -1.347, 17.202], [-1.562, 0.006, 17.204], [-3.898, 1.346, 17.204], [-1.565, 2.694, 17.255], [-0.792, 4.038, 19.451], [-3.117, 2.688, 19.452], [-0.786, 1.35, 19.452], [-3.119, 0.003, 19.473]]}, "structure_relaxed_in_r2scan": {"lattice_angstrom": [[0.0, 5.38, 0.0], [-4.659, -2.69, 0.0], [-0.008, 1.8, 36.18]], "species": ["Ta", "Rh", "Rh", "Rh", "Rh", "Rh", "Rh", "Ta", "N", "N", "N", "Al", "Al", "Al", "N", "N", "N", "Al", "Al", "Al", "N", "N", "N", "Al", "Al", "Al", "N", "N", "N", "Al", "Al", "Al", "N", "N", "N", "Al", "Al", "Al", "N", "N", "N", "Al", "Al", "Al", "N", "N", "N", "Al", "Al", "Al", "N", "N", "N", "Al", "Al", "Al", "N", "N", "N", "Al", "Al", "Al", "Rh", "Rh", "Rh", "Ta", "Rh", "Rh", "Rh", "Ta", "Rh", "Rh", "Rh", "Ta", "Rh", "Rh", "Rh", "Ta"], "cartesian_positions_angstrom": [[-4.654, 0.89, -14.437], [-2.29, -0.47, -14.461], [-0.005, 0.924, -14.465], [-2.352, 2.204, -14.453], [-1.554, 3.505, -12.308], [-3.809, -0.414, -12.312], [-3.946, 2.29, -12.304], [-1.55, 0.898, -11.972], [-0.062, 0.03, -10.238], [-3.049, 0.04, -10.234], [-1.548, 2.62, -10.235], [-3.16, 1.826, -9.659], [-1.555, 4.42, -9.662], [-4.603, -0.865, -9.662], [-1.553, 4.474, -7.763], [-3.114, 1.799, -7.761], [-4.65, -0.893, -7.762], [-3.102, 0.003, -7.17], [-0.005, 0.002, -7.169], [-1.553, 2.685, -7.17], [-3.104, 0.001, -5.272], [-0.002, 0.001, -5.272], [-1.553, 2.688, -5.272], [0.001, 1.794, -4.678], [-1.553, 4.482, -4.678], [-3.107, 1.794, -4.678], [0.0, 1.793, -2.781], [-1.553, 4.483, -2.781], [-3.106, 1.793, -2.781], [-3.106, 0.0, -2.193], [0.0, 0.0, -2.193], [-1.553, 2.69, -2.193], [-3.106, 0.0, -0.294], [0.0, 0.0, -0.294], [-1.553, 2.69, -0.294], [0.0, 1.793, 0.294], [-1.553, 4.483, 0.294], [-3.106, 1.793, 0.294], [0.0, 1.793, 2.193], [-1.553, 4.483, 2.193], [-3.106, 1.793, 2.193], [-3.106, 0.0, 2.781], [0.0, 0.0, 2.781], [-1.553, 2.69, 2.781], [-3.106, -0.0, 4.672], [-0.0, -0.0, 4.684], [-1.554, 2.69, 4.678], [0.002, 1.798, 5.273], [-1.559, 4.483, 5.272], [-3.104, 1.788, 5.273], [-3.101, 1.783, 7.17], [-1.566, -0.897, 7.17], [-4.654, -0.887, 7.17], [-0.002, -0.0, 7.735], [-1.554, 2.69, 7.766], [-3.107, -0.0, 7.793], [-0.002, 5.38, 9.602], [-1.555, 2.69, 9.665], [-3.107, -0.0, 9.736], [-3.13, 1.827, 10.294], [-1.513, 4.486, 10.296], [-0.02, 1.757, 10.294], [-0.778, 4.036, 12.713], [-0.784, 1.358, 12.71], [-3.102, 2.695, 12.707], [-3.114, -0.008, 12.866], [-0.013, 2.693, 14.998], [-2.335, 1.35, 14.998], [-2.326, 4.033, 14.995], [-0.001, 5.389, 14.83], [-3.887, -1.345, 17.219], [-1.55, 0.0, 17.217], [-3.891, 1.353, 17.217], [-1.559, 2.686, 17.275], [-0.784, 4.039, 19.467], [-3.108, 2.688, 19.466], [-0.777, 1.348, 19.465], [-3.11, 0.002, 19.47]]}}], "run_times": ["structure search with the learned potential PET-MAD, 2 runs (78 to 138 atoms): 389 to 649 s each on 16 vCPUs (Intel Xeon).", "r²SCAN relaxation in our DFT code (78 atoms): 168 s on 16 vCPUs (Intel Xeon).", "r²SCAN single point in our DFT code (78 atoms): 251 s on 16 vCPUs (Intel Xeon)."]}